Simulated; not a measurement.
{"formula": "KCrSn2Cl8", "space_group": "P-1", "property": "effective masses", "method": {"name": "r²SCAN+U+rVV10 without spin–orbit coupling or phonons, as the bare bands' conductivity masses, averaged over each edge's carriers at 300 K", "program": "The DFT code and BoltzTraP2 26.3.1"}, "notes": ["A carrier's mass is the harmonic mean over directions.", "The distance to the next band is the least at one k-point, among the states within 0.1 eV of the edge.", "A density-of-states mass is that of one band with both spins which would hold as many carriers.", "The moments are held in their order, which a real crystal may have lost at 300 K. Another order, even of nearly the same energy, can halve or double a heavy mass.", "These masses can depend strongly on the U, and with the same U two codes differed by a quarter in one of our tests. Real carriers in such a crystal may hop as small polarons, which are left out.", "Coordinates of k are in the reciprocal axes of the conventional cell.", "The remaining notes are on the crystal's structure and ground state.", "In our tests on five chlorides and bromides, the gap in r²SCAN with a U was up to 1.5 eV too narrow.", "r²SCAN+U+rVV10 can choose the wrong magnetic order, or give one to a crystal that really has none."], "caution": "Some of these results are doubtful; see the notes after them.", "structure": {"cell": {"a": 6.385, "b": 6.483, "c": 8.133, "alpha": 88.26, "beta": 71.7, "gamma": 97.18}, "sites": [["K", "1a", 0, 0, 0], ["Cr", "1b", 0, 0, 0.5], ["Sn", "2i", 0.3577, 0.4587, 0.2742], ["Cl", "2i", 0.0994, 0.7046, 0.6128], ["Cl", "2i", 0.2176, 0.2094, 0.6326], ["Cl", "2i", 0.2536, 0.5638, 0.0011], ["Cl", "2i", 0.317, 0.0404, 0.2413]], "relaxed_in": "r²SCAN+U+rVV10 (U = 1 eV on Cr)", "starting_structure": "a calculated one from the Alexandria database"}, "values": {"electron_mass_mₑ": 4.5, "electron_masses_by_direction_mₑ": {"along [10−1]": 1.7, "at 4° from the normal to the ac plane": 20, "at 15° from [101]": 37}, "electron_density_of_states_mass_mₑ": 4.8, "effective_density_of_conduction_states_at_300_K_per_cm3": 2.6e+20, "conduction_bottom_at": "near k = (0.34, 0, 0.32)", "distance_to_the_next_conduction_band_of_its_spin_eV": 0.09, "distance_to_the_conduction_bottom_of_the_other_spin_eV": 1.09, "hole_mass_mₑ": 3.3, "hole_masses_by_direction_mₑ": {"at 5° from c": 1.8, "at 15° from the normal to the ac plane": 3.8, "at 22° from the normal to the bc plane": 12}, "hole_density_of_states_mass_mₑ": 5.0, "effective_density_of_valence_states_at_300_K_per_cm3": 2.8e+20, "valence_top_at": "zone-boundary point k = (0, 0.5, 0.5)", "distance_to_the_next_valence_band_of_its_spin_eV": 0.18, "distance_to_the_valence_top_of_the_other_spin_eV": 0.0}, "ground_state": {"method": "r²SCAN+U+rVV10", "program": "dft", "energy_above_hull_meV_per_atom": 34, "magnetic_order": "ferromagnetic", "kind_of_order_is_decided_in_this_method": false}, "notes_on_the_results": {"notes": ["The remaining notes are on the crystal's structure and ground state.", "The crystal's relaxation moved far from the starting structure.", "The magnetic order is undecided, since the lowest states are too close to rank with confidence.", "The gap depends on the order: in r²SCAN+U+rVV10 and on the same k-points, another state, with opposed spins and no net moment, has a gap that is 0.07 eV wider."], "on_the_method": {"known_error": "We have no test on magnets or on bands as narrow as its electrons' and holes', whose masses depend strongly on the functional and the U, and whose real carriers often hop as small polarons."}}, "run_times": {"this_property": ["r²SCAN+U+rVV10 single point with band energies, 6 runs (12 atoms, 144 k-points, spin-polarised): from 22 s (bands at 1 k-point) to 89 s (bands at 300 k-points) on 16 vCPUs (Intel Xeon), summing to 5.5 min.", "BoltzTraP2, band interpolation and Boltzmann transport (12 atoms, 6 bands, 624 irreducible k-points): 13 s on 4 vCPUs (AMD EPYC).", "Together these used 89 vCPU-minutes."]}}